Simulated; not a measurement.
{"reaction": "Mg(NEtMe)2 → Mg(NEtMe) + NEtMe", "what": "Loss of NEtMe from bis(ethylmethylamido)magnesium as a radical, in the gas", "ligands": {"NEtMe": "ethylmethylamido"}, "about": "Each species is calculated as one uncharged molecule in vacuum, in its lowest form found, whatever its form in a real solid, liquid or vapour. Molecules are chosen to fill series, and some have never been made.", "series": ["Loss of NEtMe from M(NEtMe)2 as a radical, in the gas", "Loss of X from MgX2 as a radical, in the gas", "Loss of NEtMe from Mg(NEtMe)Z as a radical, in the gas"], "method": {"program": "The DFT code, in Gaussian basis sets, with all electrons and scalar relativity (X2C).", "structures": "Shapes, conformers and spins were searched with the learned potential OrbMol-v2. The lowest few of each spin were then relaxed in PBE0-D3(BJ), which also gave the harmonic vibrations. That used x2c-TZVPPall on C and H, and the energies' basis on other atoms.", "energies": "Single points on those structures, each with a search for lower electronic states, in x2c-TZVPPall (quadruple zeta from K on) with added diffuse functions, and with no counterpoise correction. Open shells are unrestricted, and so is a singlet where that lowers it. Each species has the spin that is lowest in ωB97M-V, which is the main method. ωB97M(2) is a double hybrid.", "CCSD(T)": "On restricted Hartree–Fock orbitals, in x2c-TZVPPall, plus MP2's change on going to x2c-QZVPPall with added diffuse functions. Hf to Hg instead have cc-pwCVTZ-PP and cc-pwCVQZ-PP, with core potentials. The valence is correlated, with any shells just under it, and the rest is frozen. It isn't extrapolated to a complete basis.", "thermal_terms": "An ideal gas at 1 bar, of rigid rotors with PBE0-D3(BJ)'s unscaled harmonic vibrations. The entropy of modes under about 100 cm⁻¹ is damped by Grimme's formula. Only one conformer counts, so entropies and free energies of floppy molecules are rough. All the methods share these terms, and the spin–orbit shift.", "charges_and_bond_orders": "Intrinsic charges and spin populations come from the DFT code's own form of intrinsic atomic orbitals, and bond orders are Wiberg–Mayer indices in similar orbitals.", "spin_orbit_coupling": "Only degenerate radicals' first-order lowering is counted, from their PBE0 orbitals, or for a free atom from the DFT code's built-in PBE atom."}, "check_against_measurements": "This reaction counts as unchecked, as the check had too few cases like it. On 36 measured main-group bond enthalpies (nearly all to H, halogens or alkyls, and none of them to Ga or In), ωB97M-V is off by a mean of 10 kJ/mol (3.1%), and passes the marks that were set beforehand.", "check_of_the_search": "Of 139 random reactions that were searched again, with 2.5 times the effort and other random starts, 0 of 263 species and 2 of 32 saddles came out over 4 kJ/mol lower. The largest fall in a barrier was 41 kJ/mol (13%). The reaction enthalpies moved by a mean of 0.1 kJ/mol (0.04%). That leaves out 1 whose repeat hadn't ended.", "products_less_reactants": {"enthalpy_at_298_K_kJ_per_mol": {"ωB97M-V": 296.8, "PBE0-D3(BJ)": 271.2, "r²SCAN-D4": 263.7, "ωB97M(2)": 284.5, "CCSD(T)": 297.8}, "agreement": "The 5 values agree on its sign. They span 34 kJ/mol, or 11% of ωB97M-V's.", "its_parts_kJ_per_mol": {"ωB97M-V electronic energy": 305.2, "spin–orbit shift": 0.0, "PBE0-D3(BJ) zero-point energy": -8.6, "heating to 298 K": 0.2}, "PBE0-D3(BJ)_entropy_at_298_K_J_per_mol_K": 188, "ωB97M-V_Gibbs_energy_at_1_bar_kJ_per_mol": {"298 K": 241, "500 K": 201, "700 K": 161}, "D3(BJ)_dispersion's_part_of_PBE0's_value_kJ_per_mol": 10.4}, "the_broken_bond_in_PBE0-D3(BJ)": {"ligand": "NEtMe", "distances_Å": {"Mg–N": 1.905}, "bond_order": 0.38, "relaxed_force_constant_N_per_m": 253, "ligand's_intrinsic_charge_e": -0.8, "ligand's_Bader_charge_e": -0.84, "electronic_energy_to_part_the_unrelaxed_fragments_kJ_per_mol": 285, "their_relaxation_afterwards_kJ_per_mol": {"the rest": -4, "the ligand": -3}}, "ceilings_on_the_rate": {"method": "A rough ceiling, as no path was searched: the equilibrium constant, times the rate at which the two products would rejoin if every collision of hard spheres 5 Å across did so, and at most kT/h. A barrier to rejoining, a change of spin or the need to line up makes the real rate lower, perhaps by powers of ten. It's the forward rate alone, in the high-pressure limit, so a small molecule at a reactor's pressure can be far slower, and a surface far faster. The rates aren't checked against measurements, and an error of 10 kJ/mol changes one 8-fold at 300 °C. The methods share their entropies, whose error can be tenfold too, and isn't in the spread.", "200 °C": {"log10_of_the_rate_per_s": {"ωB97M-V": -12.9, "PBE0-D3(BJ)": -10.1, "r²SCAN-D4": -9.3, "ωB97M(2)": -11.6, "CCSD(T)": -13.0}, "spread_across_methods_in_powers_of_ten": 3.8, "in_ωB97M-V": {"set_by": "the products' parting", "ΔH_kJ_per_mol": 295, "log10_of_the_prefactor_of_exp(−ΔH/RT)_per_s": 19.7}}, "300 °C": {"log10_of_the_rate_per_s": {"ωB97M-V": -7.2, "PBE0-D3(BJ)": -4.9, "r²SCAN-D4": -4.2, "ωB97M(2)": -6.1, "CCSD(T)": -7.3}, "spread_across_methods_in_powers_of_ten": 3.1, "in_ωB97M-V": {"set_by": "the products' parting", "ΔH_kJ_per_mol": 294, "log10_of_the_prefactor_of_exp(−ΔH/RT)_per_s": 19.6}}, "400 °C": {"log10_of_the_rate_per_s": {"ωB97M-V": -3.2, "PBE0-D3(BJ)": -1.2, "r²SCAN-D4": -0.6, "ωB97M(2)": -2.2, "CCSD(T)": -3.2}, "spread_across_methods_in_powers_of_ten": 2.6, "in_ωB97M-V": {"set_by": "the products' parting", "ΔH_kJ_per_mol": 293, "log10_of_the_prefactor_of_exp(−ΔH/RT)_per_s": 19.6}}}, "species": [{"species": "Mg(NEtMe)2", "name": "bis(ethylmethylamido)magnesium", "formula": "C6H16MgN2", "spin": "singlet", "starts_relaxed": {"by the learned potential": 32, "by DFT, until clearly higher": 3}, "in_PBE0-D3(BJ)": {"bonds_to_the_centre": [{"ligand": "NEtMe", "count": 2, "distances_Å": {"Mg–N": 1.904}, "bond_order": 0.38, "relaxed_force_constant_N_per_m": 254, "ligand's_intrinsic_charge_e": -0.8}], "angles_degrees": {"N–Mg–N": [180]}, "centre's_charge_e": {"intrinsic": 1.59, "Bader": 1.68}, "dipole_moment_D": 0.04, "highest_filled_level_eV": -5.18, "orbital_gap_eV": 4.69, "zero_point_energy_kJ_per_mol": 571.7, "entropy_at_298_K_J_per_mol_K": 471, "strongest_harmonic_infrared_bands_[cm⁻¹,km/mol]": [[1225, 187], [1253, 143], [2919, 386], [2931, 439], [2954, 114]], "atoms_Å": "Mg 0.000 0.000 0.000; C 1.951 1.208 1.603; C 0.665 1.926 1.967; N -0.436 1.405 1.210; C -1.674 2.056 1.523; H 2.187 1.339 0.538; H 1.877 0.134 1.823; H 2.812 1.579 2.159; H 0.803 3.009 1.792; H 0.497 1.823 3.055; H -1.953 1.948 2.585; H -1.645 3.140 1.317; H -2.497 1.643 0.933; C -1.919 -1.098 -1.712; C -0.651 -1.870 -2.024; N 0.435 -1.406 -1.210; C 1.655 -2.111 -1.471; H -1.787 -0.025 -1.912; H -2.769 -1.422 -2.314; H -2.213 -1.232 -0.661; H -0.845 -2.947 -1.870; H -0.428 -1.762 -3.101; H 2.468 -1.739 -0.840; H 1.569 -3.194 -1.280; H 1.989 -2.006 -2.518"}}, {"species": "Mg(NEtMe)", "name": "(ethylmethylamido)magnesium", "formula": "C3H8MgN", "spin": "doublet", "⟨S²⟩_in_ωB97M-V": 0.751, "starts_relaxed": {"by the learned potential": 24, "by DFT, until clearly higher": 1}, "in_PBE0-D3(BJ)": {"bonds_to_the_centre": [{"ligand": "NEtMe", "count": 1, "distances_Å": {"Mg–N": 1.925}, "bond_order": 0.37, "relaxed_force_constant_N_per_m": 232, "ligand's_intrinsic_charge_e": -0.87}], "centre's_charge_e": {"intrinsic": 0.87, "Bader": 0.84}, "centre's_intrinsic_spin_population": 0.86, "dipole_moment_D": 1.1, "highest_filled_level_eV": -5.09, "orbital_gap_eV": 2.88, "zero_point_energy_kJ_per_mol": 285.5, "entropy_at_298_K_J_per_mol_K": 345, "strongest_harmonic_infrared_bands_[cm⁻¹,km/mol]": [[1066, 52], [1193, 54], [1254, 54], [2920, 176], [2935, 208]], "atoms_Å": "Mg 0.000 0.000 0.000; C 0.675 1.548 2.605; C 1.887 1.571 1.696; N 1.652 0.873 0.463; C 2.810 0.908 -0.389; H -0.184 2.029 2.123; H 0.399 0.520 2.864; H 0.860 2.080 3.540; H 2.168 2.622 1.506; H 2.745 1.134 2.239; H 3.692 0.437 0.079; H 3.109 1.936 -0.653; H 2.630 0.378 -1.330"}}, {"species": "NEtMe", "name": "ethylmethylaminyl radical", "formula": "C3H8N", "smiles": "CC[N]C", "spin": "doublet", "⟨S²⟩_in_ωB97M-V": 0.754}], "run_times": ["search over shapes, conformers and spins, with the learned potential OrbMol-v2, 3 runs (12 to 25 atoms): 22 to 127 s each on 4 vCPUs (AMD EPYC, Intel Xeon).", "PBE0-D3(BJ) relaxations and vibrations, in the DFT code (25 atoms): 263 s on 8 vCPUs (AMD EPYC).", "single points in four functionals, with PBE0's charges and bond orders, in the DFT code (25 atoms): 102 s on 8 vCPUs (AMD EPYC).", "PBE0-D3(BJ) relaxations and vibrations, in the DFT code, 2 runs (12 to 13 atoms): 32 to 105 s each on 4 vCPUs (AMD EPYC).", "single points in four functionals, with PBE0's charges and bond orders, in the DFT code, 2 runs (12 to 13 atoms): 47 to 107 s each on 4 vCPUs (AMD EPYC).", "CCSD(T) in a triple-zeta basis, and MP2 in a quadruple-zeta one, in the DFT code (25 atoms): 836 s on 32 vCPUs (Intel Xeon).", "CCSD(T) in a triple-zeta basis, and MP2 in a quadruple-zeta one, in the DFT code (13 atoms): 218 s on 16 vCPUs (AMD EPYC).", "CCSD(T) in a triple-zeta basis, and MP2 in a quadruple-zeta one, in the DFT code (12 atoms): 94 s on 8 vCPUs (AMD EPYC).", "PBE0-D3(BJ) single points of the two unrelaxed fragments, in the DFT code (13 atoms): 11 s on 8 vCPUs (AMD EPYC)."]}